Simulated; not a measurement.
{"formula": "XeF3", "space_group": "P2_1/c", "property": "band gap", "method": {"name": "HSE06, without phonons or spin–orbit coupling, but for the values that name the coupling", "program": "dft", "known_error": "In our tests on crystals of molecules or rare-gas atoms, HSE06's gap was 2 to 4.6 eV narrower than our G₀W₀'s and 3.8 narrower than one measured band gap, though 0.3 above one edge of absorption."}, "notes": ["HSE06's band edges were sought on its k-mesh, at points where the ground state's bands lie at or near their edges, and where its own levels pointed to a narrower gap. So a place that symmetry doesn't fix is usually taken from those bands, and is only rough.", "The change that spin–orbit coupling makes to the gap is from HSE06 made self-consistent with it.", "Coordinates of k are in the reciprocal axes of the conventional cell."], "structure": {"cell": {"a": 6.316, "b": 7.254, "c": 6.182, "beta": 92.58}, "sites": [["Xe", "2a", 0, 0, 0], ["Xe", "2d", 0.5, 0, 0.5], ["F", "4e", -0.0052, 0.0872, 0.6987], ["F", "4e", 0.2874, 0.5979, 0.4741], ["F", "4e", 0.3238, 0.1907, 0.3378]], "relaxed_in": "r²SCAN+rVV10", "starting_structure": "a measured one from the Crystallography Open Database"}, "values": {"band_gap_eV": 4.68, "gap_type": "indirect", "valence_top_at": "Γ", "conduction_bottom_at": "near k = (0.36, 0, 0.4)", "least_direct_gap_eV": 4.72, "least_direct_gap_at": "near k = (0.36, 0, 0.4)", "band_gap_with_spin_orbit_eV": 4.26, "least_direct_gap_with_spin_orbit_eV": 4.3}, "ground_state": {"method": "r²SCAN+rVV10", "program": "dft", "energy_above_hull_meV_per_atom": 3, "band_gap_eV": 3.53, "band_gap_with_spin_orbit_eV": 3.17, "magnetic_order": "none"}, "notes_on_the_results": {"notes": ["The remaining notes are on the crystal's structure and ground state.", "Its volume ends 9% smaller than in the measured structure from which it began. The calculation leaves out thermal and zero-point expansion."]}, "run_times": {"this_property": ["HSE06 single point with band energies, 2 runs (16 atoms): 12 s (16 k-points, bands at 2 k-points) and 18 s (3×3×3 k-mesh, bands at 11 k-points) on 16 vCPUs (AMD EPYC).", "HSE06+SOC single point with band energies (16 atoms, 16 k-points, bands at 2 k-points): 50 s on 16 vCPUs (AMD EPYC).", "Together these used 21 vCPU-minutes."]}}